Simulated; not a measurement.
{"formula": "Zr3Fe", "space_group": "C2/m", "property": "surface energy and work function", "of": {"face": "(2 0 -1)", "termination": "Zr, with ZrFe at 1.91 Å beneath it as cut"}, "method": {"name": "r²SCAN on a slab", "program": "dft", "known_error": "In our r²SCAN tests on four faces of Fe and Ni, work functions were 0.25 to 1.0 eV too low, and Fe's mean surface energy matched measurement; other magnets' are untested."}, "notes": ["The slab was started in the crystal's magnetic order, and no other was tried at the face.", "The surface stress is rough: in our test on one face of a metal, it went from 0.8 to 1.9 N/m with the mesh and the thickness.", "The moments are sizes, for each element's outermost atoms, however deep those lie. Each is within a sphere whose radius is about 0.4 of its atom's shortest bond, so a change in that bond at the face changes the value by that alone.", "The cut isn't flat, but goes round some atoms.", "The cut breaks 44.1 Zr–Zr (3.13 to 3.31 Å) and 11.8 Zr–Fe (3.23 to 3.42 Å) bonds per nm², for the two new faces together.", "The slab is bare and stoichiometric. A learned potential (PET-OMat) chose its cut and starting positions, from which r²SCAN relaxed it. A reconstruction may have been missed, and no other thickness was tried.", "The remaining notes are on the crystal's structure and ground state.", "r²SCAN puts the magnetic metals Cr, Fe and Co too low in energy beside many of their compounds, so one that has been made can seem unstable, most of all where that element is among its competing phases.", "r²SCAN can give a metal moments that are too large, or that the real one lacks, and can choose the wrong order."], "caution": "The crystal's structure or ground state is in some doubt; see the notes after the results.", "structure": {"cell": {"a": 11.049, "b": 3.307, "c": 8.852, "beta": 91.86}, "sites": [["Zr", "4i", 0.0717, 0, 0.2599], ["Zr", "4i", 0.3594, 0, 0.4363], ["Zr", "4i", 0.3662, 0, 0.0535], ["Fe", "4i", 0.2381, 0, 0.7634]], "relaxed_in": "r²SCAN", "starting_structure": "a measured one from the Crystallography Open Database", "slab": {"atoms": 32, "thickness_A": 19.0, "surface_cell": {"a": 3.31, "b": 10.41, "gamma": 80.9}}}, "values": {"surface_energy_J_per_m2": 1.79, "work_function_eV": 3.16, "tensile_surface_stress_averaged_over_directions_N_per_m": 1.3, "outer_atoms_move_out_from_slab_middle_A": {"Zr": -0.47}, "moment_within_spheres_of_topmost_atoms_μB": {"Fe": 0.96}, "their_moment_within_spheres_in_the_crystal_μB": {"Fe": 1.71}}, "ground_state": {"method": "r²SCAN", "program": "dft", "energy_above_hull_meV_per_atom": 77, "magnetic_order": "antiferromagnetic"}, "notes_on_the_results": {"notes": ["The remaining notes are on the crystal's structure and ground state.", "The crystal's relaxation began in space group Cmcm with 8 atoms in the primitive cell, and didn't keep that symmetry.", "Against the structure on which the magnetic orders were first compared, the lowest one's relaxation strains the crystal by up to 1.6% and shifts atoms by up to 0.12 Å."]}, "run_times": {"this_property": ["The learned potential PET-OMat, first guess at the structure, which DFT may not use (16 atoms): 7 s on 4 vCPUs (Intel Xeon).", "The learned potential PET-OMat, screening and relaxations of candidate slabs, 3 runs (at most 96 atoms): from 45 s (1 face) to 2.8 min (14 faces) on 16 vCPUs (AMD EPYC), summing to 4.5 min.", "r²SCAN relaxation in a fixed cell, 4 runs (32 atoms, spin-polarised, cell with vacuum): from 2.0 min (33 k-points, 6 steps) to 3.6 min (44 k-points, 6 steps) on 16 vCPUs (AMD EPYC), summing to 11 min.", "r²SCAN single point, 7 runs (spin-polarised): from 86 s (32 atoms, 85 k-points, cell with vacuum) to 3.3 min (32 atoms, 102 k-points, cell with vacuum) on 16 vCPUs (AMD EPYC), summing to 16 min.", "Together these used 8.3 vCPU-hours.", "These runs were for 4 cuts of its faces together."]}}